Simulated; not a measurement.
{"formula": "BiCrTiO6", "space_group": "P4_2nm", "property": "orbital make-up of the electronic states", "method": {"name": "r²SCAN+U (U = 1 eV on Cr and 1.4 eV on Ti), with Löwdin's projections of the states", "program": "our DFT code", "known_error": "In our tests on eleven compounds of Cr to Ni, VASP's U, which acts on other orbitals than our DFT code's, gave the d states 1 to 9 points more of the valence edge, in one made the lowest empty state another band's, and moved the d states' centre up by up to 0.4 eV and the anion's p down by up to 0.6 in the five where those were compared, while another choice of orbitals often changes a share by 10 to 60% of itself."}, "notes": ["Our DFT code projects the states on free atoms' orbitals, made orthogonal by Löwdin's method, and our own script averages over energy, so counts and shares are approximate.", "A shell's centre is the mean energy of the middle 80% of its filled states, over all its element's atoms, and its marks are the means around their 10% and 90% points. Its count includes its share of the bonds, so a formally empty shell has one too.", "What a shell has below the lowest energy that is counted, as in the 2s bands of N, O and F, is left out, so its count can be short.", "Energies are from the valence-band top, and states are counted down to −12 eV, or −17 for Bi 6s. A shell may have gaps between its marks, so its centre is a mean and needn't be a level. Weight in a distant band can pull a mark far out, and the centre too.", "The U lowers the filled states of the shell that it acts on and raises the empty ones, so these figures depend on its size.", "The shares of the highest filled and the lowest empty state are means over any states that are degenerate with them. Those within 0.3 eV can differ, since a flatter band nearby can outweigh that state.", "The rest of the states lies in shells that aren't named, such as most elements' outer s, or in no orbital, as between the atoms. Most metals' empty p shells aren't projected on, so their neighbours' counts and shares take in part of that weight.", "These states are calculated without spin–orbit coupling, which would split Bi 6p.", "The remaining notes are on the crystal's structure and ground state.", "In our tests on oxides, the gap in r²SCAN with a U missed measured ones by 0.5 eV on average, and was about as often too wide as too narrow.", "r²SCAN+U can choose the wrong magnetic order, or give one to a crystal that really has none."], "values": {"filled_shells": {"Bi 6s": {"electrons_per_atom": 1.0, "centre_eV": -9.82, "lower_mark_eV": -10.0, "upper_mark_eV": -6.2}, "Bi 6p": {"electrons_per_atom": 1.0, "centre_eV": -5.24, "lower_mark_eV": -6.3, "upper_mark_eV": -2.8}, "Cr 3d": {"electrons_per_atom": 4.0, "centre_eV": -2.35, "lower_mark_eV": -5.2, "upper_mark_eV": -0.3}, "Ti 3d": {"electrons_per_atom": 1.8, "centre_eV": -4.09, "lower_mark_eV": -5.9, "upper_mark_eV": -2.1}, "O 2p": {"electrons_per_atom": 4.9, "centre_eV": -3.32, "lower_mark_eV": -5.7, "upper_mark_eV": -1.4}}, "shares_within_0.3_eV_of_the_valence_band_top_percent": {"Cr 3d": 50, "O 2p": 46, "Ti 3d": 1, "the rest": 2}, "shares_within_0.3_eV_of_the_conduction_band_bottom_percent": {"O 2p": 35, "Ti 3d": 28, "Bi 6s": 24, "Cr 3d": 8, "the rest": 5}, "shares_of_the_highest_filled_state_percent": {"O 2p": 51, "Cr 3d": 46, "Ti 3d": 1, "the rest": 2}, "shares_of_the_lowest_empty_state_percent": {"O 2p": 36, "Bi 6s": 29, "Ti 3d": 16, "Cr 3d": 9, "the rest": 9}}, "structure": {"cell": {"a": 4.688, "c": 9.299}, "sites": [["Bi", "2a", 0, 0, 0], ["Cr", "2a", 0, 0, 0.3331], ["Ti", "2a", 0, 0, 0.6646], ["O", "4c", 0.1829, 0.1829, 0.5024], ["O", "4c", 0.1995, 0.1995, 0.8241], ["O", "4c", 0.2002, 0.2002, 0.1754]], "relaxed_in": "r²SCAN+U (U = 1 eV on Cr and 1.4 eV on Ti)", "starting_structure": "a calculated one from the Alexandria database"}, "ground_state": {"method": "r²SCAN+U", "program": "our DFT code", "energy_above_hull_meV_per_atom": 96, "magnetic_order": "antiferromagnetic"}, "run_times": {"this_property": ["Our DFT code, r²SCAN+U single point with density of states (18 atoms, 144 k-points, 864-point k-mesh for the density of states, spin-polarised): 2.7 min on 16 vCPUs (AMD EPYC)."]}}